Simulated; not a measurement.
{"material": "amorphous SiO₂/largely crystalline HfO₂ with an oxide layer of 50% Ac and 50% Sn", "family": "dipole layers between amorphous silica and largely crystalline hafnia", "design": {"dopant": "Ac", "codopant": "Sn", "share": 50}, "added_cations_1e14_per_cm2": {"Ac": 3.63, "Sn": 3.63}, "method": "Learned potentials made this structure. NEP89 quenched the two films, and PET-MAD relaxed them, and then, with every mass set to 25 u, melted the middle of the stack at 5000 K, held it at 3200 K for 4.5 ps, cooled it to 1400 K in 9 ps and then to 100 K, and relaxed it. r²SCAN at 500 eV (PAW, Γ point, dipole correction) then relaxed it for up to 12 steps, towards 0.12 eV/Å. Atoms tagged 0 stayed where the potentials put them, and those tagged 2 moved as one body. The undoped stacks' and crystalline oxides' values were calculated beforehand in the DFT code, with the same PAW files. A threshold shift is the vacuum step of a blank, which is the same stack with a layer of HfO₂, less this stack's.", "check_against_measurements": "This method missed its check: for six elements, differences between mean shifts were 0.32 V off, where 0.25 was allowed and predicting no change gives 0.44. That supports a large change's direction, and not its size. The other quantities are unchecked. No measured shift was compared for Ac. No measured shift was compared for Sn.", "limits": "There is no silicon channel, gate metal or fixed charge, and the layer was put at the interface by hand. The potentials have no explicit long-range electrostatics. PET-MAD's energies favour large dipoles more than r²SCAN's do, so it probably exaggerates differences between layers. The slab's free faces can set its gap. The melt's height is fixed by an assumed volume for each oxide, which the added thickness mostly repeats.", "note": "This is one small glass. Its step scatters from glass to glass by 0.6 to 1.2 V, depending on the layer, so only the mean of many is a prediction. A state's shares are as the DFT code divides it among the atoms, and another division would give other shares.", "zero_of_the_shifts": "The blank only adds HfO₂ to HfO₂, which should shift nothing, yet its vacuum step lies 0.26 ± 0.05 V from that of the stack with no layer, for an unknown cause. So the zero of these shifts is unsure by about that much, and those from the blank were mostly more negative than the measured ones.", "threshold_shift_of_all_cells_V": {"mean": -0.503, "standard_error": 0.077, "cells": 111, "mean_from_the_stack_with_no_layer": -0.244}, "r2SCAN": {"vacuum_step_hafnia_less_silica_eV": -0.581, "slab_gap_eV": 3.007, "highest_filled_state_shares": {"O": 0.95, "Si": 0.0, "Hf": 0.04, "Ac": 0.0, "Sn": 0.0}, "lowest_empty_state_shares": {"O": 0.6, "Si": 0.03, "Hf": 0.06, "Ac": 0.01, "Sn": 0.3}, "threshold_shift_V": -1.28, "largest_force_left_eV_per_angstrom": 0.245, "dopants": {"Ac": {"effective_coordination_number": 6.19, "oxygen_bond_angstrom": 2.562, "share_of_its_oxygens_on_Si": 0.14, "share_of_its_oxygens_on_Hf": 0.86}, "Sn": {"effective_coordination_number": 4.42, "oxygen_bond_angstrom": 1.997, "share_of_its_oxygens_on_Si": 0.29, "share_of_its_oxygens_on_Hf": 0.65}}, "Si_O_Si_bridges": 43, "oxygens_on_one_Si": 10, "O_O_bonds": 0}, "structure_from_the_learned_potentials": {"cell_angstrom": [10.5, 10.5, 29.0], "elements": "O O O O Si O Si O O O O O Si O O Si Si Si O Si Si O O O Si O Si O O Si O O O Si O O O O O Si Si O O Si O O O O O Si Si O O O O O O Si Si O Si O O O Si Si O O Si O O Si O Hf Hf O O O O O O O O O O O O Hf O O Hf Hf O O O Hf Hf O O Hf O Hf Hf O Hf Hf Hf Hf O O Hf O Hf O O O O O O O O O O Hf O O O O Hf Hf Hf Hf O O O O Hf O Hf O O Hf O O O O O O O Ac Ac Ac O Sn O O O Sn Sn O O O Sn O Ac O", "tags": "0100111100100001010001101111000100100000111011001000101111110001101011012121122222111221122212221112111211211122221211112111212221121222222121111111111111111111111111", "positions_angstrom": [[7.958, 3.794, 7.503], [6.158, 8.625, 9.951], [5.118, 6.359, 5.203], [9.864, 5.05, 5.952], [2.875, 9.733, 9.395], [0.773, 2.856, 9.624], [3.177, 4.649, 10.731], [5.812, 0.131, 11.667], [9.252, 0.925, 7.655], [0.346, 1.408, 5.522], [4.717, 4.734, 11.267], [6.62, 9.999, 7.517], [1.799, 3.466, 8.466], [5.679, 4.941, 7.292], [5.818, 0.955, 5.344], [8.69, 8.493, 13.215], [1.825, 1.175, 6.199], [5.97, 8.966, 11.549], [1.164, 7.209, 6.41], [4.845, 2.131, 5.895], [5.746, 4.946, 5.659], [6.491, 3.841, 9.544], [6.176, 2.56, 11.629], [1.703, 10.051, 6.205], [0.872, 1.385, 10.321], [9.301, 6.361, 15.972], [8.705, 5.891, 11.706], [7.311, 5.018, 11.822], [5.318, 7.782, 7.533], [0.31, 5.913, 6.984], [3.46, 8.271, 5.858], [2.393, 3.985, 12.005], [8.858, 8.914, 8.684], [5.643, 9.071, 8.466], [1.746, 7.134, 12.415], [2.117, 8.838, 8.283], [7.311, 4.863, 5.194], [4.976, 3.59, 5.143], [1.847, 2.175, 7.487], [2.095, 8.552, 6.685], [9.517, 7.517, 9.282], [0.4, 7.685, 10.122], [7.645, 0.735, 9.845], [9.296, 1.217, 6.025], [8.974, 6.901, 12.963], [3.143, 3.777, 9.339], [4.357, 10.012, 8.784], [9.771, 6.56, 8.009], [7.344, 8.722, 12.345], [6.4, 3.652, 7.976], [5.002, 7.804, 5.933], [8.697, 2.614, 5.449], [8.54, 6.738, 10.322], [8.28, 0.032, 5.476], [10.191, 0.344, 9.946], [8.17, 1.27, 12.422], [2.58, 6.078, 10.243], [8.92, 0.063, 8.986], [7.041, 1.17, 11.297], [9.984, 4.897, 11.715], [6.719, 10.214, 5.88], [3.318, 1.574, 5.621], [5.481, 2.404, 7.405], [0.772, 1.582, 11.939], [9.033, 9.986, 15.827], [8.514, 4.124, 6.007], [2.261, 0.653, 9.858], [6.064, 8.851, 5.255], [6.194, 4.116, 11.08], [9.819, 9.543, 12.764], [1.253, 4.799, 7.717], [1.82, 7.39, 10.812], [6.333, 2.373, 22.033], [6.16, 9.102, 19.33], [7.798, 2.371, 23.426], [2.852, 10.136, 13.693], [7.149, 3.713, 16.454], [1.08, 5.874, 22.037], [1.08, 9.378, 22.033], [1.082, 2.376, 22.043], [9.056, 9.386, 21.836], [3.844, 7.627, 23.792], [7.069, 0.484, 19.631], [4.549, 7.872, 18.023], [4.056, 7.416, 14.908], [6.65, 4.119, 23.855], [3.807, 9.388, 21.837], [9.904, 1.015, 13.268], [0.196, 4.098, 20.199], [3.842, 4.125, 23.803], [5.22, 7.622, 22.327], [7.802, 5.87, 23.425], [4.707, 3.617, 15.127], [1.405, 7.626, 23.845], [9.058, 2.374, 21.844], [5.214, 0.624, 22.325], [9.862, 9.32, 19.389], [9.047, 5.871, 18.583], [6.658, 9.193, 17.358], [10.464, 0.626, 22.328], [3.159, 9.543, 16.804], [4.24, 5.952, 19.251], [2.994, 9.018, 18.832], [6.655, 7.621, 23.851], [0.92, 5.887, 19.485], [5.034, 8.612, 16.16], [7.802, 9.375, 23.422], [7.384, 5.586, 19.965], [4.453, 10.248, 19.408], [5.412, 4.6, 20.176], [2.552, 5.874, 23.422], [6.329, 9.373, 22.037], [2.551, 2.375, 23.431], [9.09, 4.125, 23.799], [6.522, 6.014, 18.194], [1.398, 0.623, 23.854], [10.459, 0.172, 15.233], [2.616, 7.244, 19.675], [6.472, 6.952, 15.88], [2.635, 4.706, 19.505], [9.089, 0.623, 23.8], [8.043, 8.185, 19.3], [1.159, 6.167, 17.527], [8.046, 7.273, 17.334], [6.647, 0.624, 23.851], [10.136, 0.694, 20.216], [3.84, 0.626, 23.799], [1.402, 4.127, 23.857], [10.467, 7.626, 22.323], [8.44, 1.899, 19.903], [3.06, 3.402, 16.517], [10.466, 4.123, 22.331], [5.529, 7.427, 20.284], [9.057, 5.876, 21.84], [9.094, 7.627, 23.793], [3.81, 5.871, 21.839], [2.551, 9.378, 23.421], [3.807, 2.378, 21.845], [5.214, 4.12, 22.33], [8.06, 0.728, 15.637], [6.331, 5.869, 22.04], [1.972, 10.374, 15.482], [7.797, 3.739, 19.832], [1.177, 9.788, 18.642], [2.743, 8.736, 10.675], [4.76, 8.256, 12.277], [5.231, 0.017, 15.334], [4.062, 5.135, 17.265], [0.053, 7.656, 20.202], [6.363, 1.436, 17.187], [2.103, 2.423, 19.588], [4.513, 1.558, 13.723], [10.184, 2.891, 14.103], [5.776, 5.098, 16.248], [1.43, 8.335, 14.909], [1.328, 5.071, 14.77], [3.96, 2.311, 17.798], [0.731, 4.201, 13.067], [0.721, 6.723, 15.721], [2.616, 1.769, 15.229], [8.525, 8.764, 14.83], [8.844, 1.95, 18.011], [3.1, 8.163, 13.405], [9.348, 9.159, 17.23], [9.56, 3.844, 16.828], [1.301, 3.112, 17.414]]}, "structure_after_r2SCAN": {"cell_angstrom": [10.5, 10.5, 29.0], "elements": "O O O O Si O Si O O O O O Si O O Si Si Si O Si Si O O O Si O Si O O Si O O O Si O O O O O Si Si O O Si O O O O O Si Si O O O O O O Si Si O Si O O O Si Si O O Si O O Si O Hf Hf O O O O O O O O O O O O Hf O O Hf Hf O O O Hf Hf O O Hf O Hf Hf O Hf Hf Hf Hf O O Hf O Hf O O O O O O O O O O Hf O O O O Hf Hf Hf Hf O O O O Hf O Hf O O Hf O O O O O O O Ac Ac Ac O Sn O O O Sn Sn O O O Sn O Ac O", "tags": "0100111100100001010001101111000100100000111011001000101111110001101011012121122222111221122212221112111211211122221211112111212221121222222121111111111111111111111111", "positions_angstrom": [[7.958, 3.794, 7.503], [6.224, 8.581, 9.894], [5.118, 6.359, 5.203], [9.864, 5.05, 5.952], [2.867, 9.733, 9.412], [0.795, 2.86, 9.624], [3.243, 4.654, 10.638], [5.927, 0.036, 11.592], [9.252, 0.925, 7.655], [0.346, 1.408, 5.522], [4.784, 4.81, 11.151], [6.62, 9.999, 7.517], [1.799, 3.466, 8.466], [5.679, 4.941, 7.292], [5.818, 0.955, 5.344], [8.759, 8.331, 13.104], [1.825, 1.175, 6.199], [6.027, 8.869, 11.5], [1.164, 7.209, 6.41], [4.845, 2.131, 5.895], [5.746, 4.946, 5.659], [6.562, 3.841, 9.523], [6.097, 2.497, 11.496], [1.703, 10.051, 6.205], [0.873, 1.41, 10.372], [9.616, 6.017, 15.64], [8.796, 5.726, 11.632], [7.379, 4.895, 11.825], [5.318, 7.782, 7.533], [0.31, 5.913, 6.984], [3.46, 8.271, 5.858], [2.51, 3.856, 11.836], [8.858, 8.914, 8.684], [5.643, 9.071, 8.466], [1.771, 7.083, 12.393], [2.117, 8.838, 8.283], [7.311, 4.863, 5.194], [4.976, 3.59, 5.143], [1.847, 2.175, 7.487], [2.095, 8.552, 6.685], [9.503, 7.495, 9.289], [0.383, 7.666, 10.125], [7.661, 0.741, 9.763], [9.296, 1.217, 6.025], [9.135, 6.78, 12.816], [3.193, 3.793, 9.236], [4.357, 10.012, 8.784], [9.771, 6.56, 8.009], [7.339, 8.508, 12.342], [6.4, 3.652, 7.976], [5.002, 7.804, 5.933], [8.697, 2.614, 5.449], [8.555, 6.609, 10.268], [8.28, 0.032, 5.476], [10.224, 0.355, 9.943], [8.198, 1.369, 12.289], [2.573, 6.067, 10.189], [8.953, 0.058, 8.987], [7.062, 1.161, 11.213], [10.046, 4.704, 11.631], [6.719, 10.214, 5.88], [3.318, 1.574, 5.621], [5.481, 2.404, 7.405], [0.715, 1.711, 11.979], [9.278, 9.712, 15.638], [8.514, 4.124, 6.007], [2.277, 0.659, 9.929], [6.064, 8.851, 5.255], [6.218, 4.085, 11.053], [9.744, 9.515, 12.663], [1.253, 4.799, 7.717], [1.81, 7.365, 10.806], [6.829, 2.056, 21.625], [6.521, 8.867, 18.961], [8.294, 2.054, 23.018], [2.844, 9.95, 13.656], [7.401, 3.458, 16.08], [1.576, 5.556, 21.628], [1.576, 9.061, 21.625], [1.579, 2.059, 21.635], [9.552, 9.069, 21.427], [4.34, 7.31, 23.384], [7.213, 0.266, 19.476], [5.036, 7.676, 17.664], [4.354, 7.133, 14.651], [7.146, 3.802, 23.447], [4.303, 9.07, 21.428], [9.71, 0.931, 13.442], [0.68, 3.805, 19.812], [4.338, 3.808, 23.394], [5.716, 7.304, 21.918], [8.298, 5.553, 23.016], [4.879, 3.428, 14.765], [1.901, 7.309, 23.437], [9.554, 2.057, 21.436], [5.71, 0.306, 21.917], [10.28, 8.985, 18.997], [9.357, 5.714, 18.223], [7.04, 9.07, 16.976], [10.96, 0.309, 21.92], [3.698, 9.354, 16.441], [4.756, 5.669, 18.85], [3.403, 8.728, 18.375], [7.151, 7.304, 23.443], [1.495, 5.531, 19.164], [5.45, 8.412, 15.74], [8.299, 9.058, 23.014], [7.828, 5.254, 19.567], [4.724, 10.023, 19.024], [5.934, 4.264, 19.779], [3.048, 5.556, 23.014], [6.826, 9.056, 21.628], [3.047, 2.058, 23.022], [9.586, 3.808, 23.391], [6.867, 5.745, 17.839], [1.894, 0.306, 23.446], [10.692, -0.119, 15.109], [3.102, 6.924, 19.214], [6.805, 6.676, 15.492], [3.171, 4.369, 19.123], [9.585, 0.306, 23.392], [8.404, 8.031, 18.961], [1.518, 5.526, 17.16], [8.367, 7.007, 16.935], [7.143, 0.306, 23.443], [10.521, 0.357, 19.792], [4.336, 0.309, 23.39], [1.898, 3.81, 23.449], [10.963, 7.309, 21.915], [8.744, 1.506, 19.545], [3.218, 3.323, 16.232], [10.962, 3.806, 21.923], [5.98, 7.131, 19.898], [9.553, 5.559, 21.431], [9.59, 7.31, 23.384], [4.306, 5.554, 21.431], [3.047, 9.061, 23.012], [4.303, 2.061, 21.436], [5.71, 3.803, 21.922], [8.4, 0.469, 15.06], [6.827, 5.552, 21.632], [2.156, 10.22, 15.539], [8.401, 3.429, 19.254], [1.578, 9.53, 17.966], [2.712, 8.72, 10.656], [4.744, 8.21, 12.119], [5.572, -0.228, 14.869], [4.409, 4.988, 16.881], [0.567, 7.361, 19.773], [6.512, 1.23, 16.767], [2.654, 2.02, 19.25], [4.459, 1.356, 13.412], [10.173, 2.776, 14.153], [6.053, 4.84, 15.785], [1.711, 8.049, 14.97], [1.672, 4.695, 14.45], [4.29, 2.203, 17.39], [0.798, 3.765, 12.856], [1.032, 6.302, 15.432], [2.768, 1.579, 15.089], [8.698, 8.438, 14.752], [8.979, 1.351, 17.62], [3.192, 8.017, 13.388], [9.669, 8.848, 16.967], [9.805, 3.562, 16.834], [1.593, 2.703, 17.197]]}, "run_times": ["melt and quench of 2 cells with the learned potential PET-MAD, 64 runs (166 atoms): 2,729 to 7,114 s each on 4 vCPUs (AMD EPYC, Intel Xeon).", "r²SCAN relaxation, 127 runs (166 atoms): 375 to 3,554 s each on 16 vCPUs (AMD EPYC, Intel Xeon).", "HSE06 single point, 3 runs (166 atoms): 745 to 1,917 s each on 16 vCPUs (AMD EPYC, Intel Xeon)."]}